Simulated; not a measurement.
{"property": "adsorption energy", "adsorbate": "Ga(NMe2)3", "adsorbate_name": "tris(dimethylamido)gallium", "adsorbate_formula": "C6H18GaN3", "surface": "bare bixbyite In₂O₃(111)", "series": ["Adsorption of compounds of Ga on bare bixbyite In₂O₃(111), changing the ligands", "Adsorption of Ga(NMe2)3 on bare oxides, changing the oxide", "Adsorption of Ga(NMe2)3 on bixbyite In₂O₃(111), changing how the surface is ended"], "definition": "The energy of the slab with one adsorbate, less those of the relaxed clean slab and the free adsorbate, so that a negative one means binding. It has no zero-point, thermal or spin–orbit term.", "method": "Plane-wave PAW DFT, with a dipole correction and Gaussian smearing of 0.01 eV, extrapolated to none. r²SCAN+rVV10 relaxed the slabs at a cutoff of 570 eV with the Γ point. rev-vdW-DF2, RPBE-D3 and HSE06-D3 are self-consistent single points on those structures, at 510 eV. D3 is the dftd3 library's, with zero damping for RPBE and Becke–Johnson damping for HSE06. The free adsorbate is in a box, at Γ, relaxed from a conformer that the learned potential OrbMol chose. The DFT code's cutoffs are the middle of a smooth edge, and its single points have its search for lower electronic states. The slab's runs have no spin, and that with the adsorbate was tested for a magnetic state. This state may have a partly filled band, so it and the clean slab also had single points with a Γ-centred 3×3 mesh. Those move its energy in r²SCAN+rVV10 only by 0.01 eV (0% of the first value), and the first mesh's values are kept.", "slab": "The slab was cut from the bulk crystal, with 3 trilayers, of which the lowest is held. Its back is bare and relaxed. Its cell has 72 O and 48 In, and one adsorbate on one side, which is 0.56 per nm².", "search": "The learned potential PET-MAD with D3 and another learned potential proposed poses from 240 starts and 48 further moves. DFT took a few steps in 10 trials, and went on to relax 2. The search was for the whole molecule, and didn't look for its reactions, whose products may lie much lower. Starts were put in contact, so a barrier may lie between the gas and a structure here.", "known_errors": "Against 25 measured energies of small molecules on bare MgO, TiO₂ and ZnO, r²SCAN+rVV10 passed our check. It missed them by 0.12 eV on average (20% of their mean), always binding too strongly, and changes between like cases by 0.08 eV (23%). The other methods' errors in the energies were 9% in rev-vdW-DF2, 17% in RPBE-D3, 24% in HSE06-D3 and 19% in ωB97M-V. None of those adsorbates had Ga, so this case counts as unchecked. In 76 adsorptions of molecules on silicon and, less often, its oxide and nitride, mostly weak ones, the mean differences from our values corrected to CCSD(T) were 8% (0.05 eV) for r²SCAN+rVV10, 10% for rev-vdW-DF2, 12% for ωB97M-V, 15% for RPBE-D3 and 17% for HSE06-D3. In 70 random cases, two searches that were at least as thorough as this one differed by over 0.05 eV in five (by up to 1.2 eV, or about 50%), and in a sixth only one of them found a minimum with the molecule whole. So a lower structure is missed in a few per cent or more. In 25 cases, 1.3 to 2 times the area moved the energy by 0.02 eV on average (1%), and 0.19 at most. In 27 cases on nine crystalline faces, a slab half as thick again moved it by 0.01 eV on average (1%) and 0.08 at most, but on rutile TiO₂(110) the thickness moved it by up to 0.3 eV (12%).", "notes": ["The energies count from a single molecule, but its vapour can be largely dimers or larger clusters, from which it would bind less strongly."], "doubts": ["Some of these results are doubtful; see the notes after them."], "adsorption_energy_eV": {"r²SCAN+rVV10": -3.56, "rev-vdW-DF2": -2.95, "RPBE-D3": -2.75, "HSE06-D3": -3.63}, "agreement": "The 4 functionals agree on the sign. They span 0.88 eV, or 25% of r²SCAN+rVV10's value.", "log10_of_the_desorption_rate_per_s": {"about": "Only an estimate, which takes the binding energy for the barrier. Its prefactor of 1e16 per second is assumed, and could be off by two or three powers of ten. Each 0.1 eV of error in the energy is about another, and r²SCAN+rVV10 mostly binds too strongly, so the true rate is probably higher, and may lie outside the range. A reaction may come first.", "150 °C": {"r²SCAN+rVV10": -26, "range_over_the_functionals": [-27, -17]}, "300 °C": {"r²SCAN+rVV10": -15, "range_over_the_functionals": [-16, -8]}}, "in_r²SCAN+rVV10": {"geometry": {"about": "A bond here is a distance within 0.4 Å of the sum of two covalent radii, or 0.3 Å with H.", "binding": "Its Ga is bonded to 1 O of the surface; 2 of its N are each bonded to 1 In of the surface.", "bonds_to_the_surface": {"adsorbate Ga (which had bonds to 3 N) to surface O (which had bonds to 3 In)": {"ang": [1.89], "bond_index_ICOBI": [0.58]}, "adsorbate N (which had bonds to 2 C and 1 Ga) to surface In (which had bonds to 5 O)": {"ang": [2.29, 2.31], "bond_index_ICOBI": [0.4, 0.4]}}, "height_of_its_lowest_N_over_the_outermost_O_ang": 1.01, "its_most_changed_bonds_free_and_adsorbed_ang": {"Ga–N": [[1.815, 1.979], [1.815, 1.97], [1.815, 1.83]], "C–N": [[1.443, 1.476], [1.443, 1.473], [1.443, 1.465], [1.443, 1.463]]}, "largest_move_in_the_slab_but_for_H_ang": {"In": 0.19}, "shortest_distance_to_its_periodic_images_ang": 7.19}, "parts_of_the_energy_eV": {"straining_the_slab": 0.59, "straining_the_adsorbate": 1.45, "joining_the_two_in_those_shapes": -5.6}, "rVV10's_term_within_the_whole_eV": -0.84, "bader_charges_e": {"net_on_the_adsorbate's_atoms": 0.14, "at_its_closest_bonds_before_and_after": {"adsorbate Ga (which had bonds to 3 N)": [1.65, 1.75], "surface O (which had bonds to 3 In)": [-1.23, -1.31], "adsorbate N (which had bonds to 2 C and 1 Ga)": [-1.27, -1.21], "surface In (which had bonds to 5 O)": [1.89, 1.91]}}, "dipole_of_the_free_adsorbate_debye": 0.01, "shift_of_the_vacuum_level_on_adsorption_eV": -0.53, "other_relaxed_structures": [{"binding": "Its Ga is bonded to 1 O of the surface; 3 of its N are each bonded to 1 In of the surface.", "closest_bonds": ["adsorbate Ga (which had bonds to 3 N) to surface O (which had bonds to 4 In), 1.91 Å", "adsorbate N (which had bonds to 2 C and 1 Ga) to surface In (which had bonds to 5 O), 2.34 Å"], "energy_from_the_same_zero_eV": -3.54}], "structure": {"about": "In Å, from the slab's nearest atom, with z along the outward normal.", "cell_ang": [[14.324, 0.0, 0.0], [-7.162, 12.405, 0.0], [0.0, 0.0, 32.0]], "adsorbate": ["Ga -0.63 -0.14 1.78", "C 0.08 -2.76 2.52", "N -0.92 -2.09 1.66", "C -2.24 -2.65 1.97", "H 0.06 -3.84 2.36", "H 1.08 -2.40 2.29", "H -0.14 -2.57 3.58", "H -3.01 -2.17 1.36", "H -2.50 -2.51 3.02", "H -2.27 -3.73 1.77", "C 1.84 0.35 3.21", "N 0.40 0.50 3.15", "C -0.20 0.69 4.45", "H 2.15 -0.49 3.85", "H 2.30 1.26 3.62", "H 2.25 0.20 2.21", "H 0.17 1.62 4.92", "H -1.29 0.77 4.38", "H 0.03 -0.13 5.15", "C -1.81 2.42 1.89", "N -2.16 1.06 1.44", "C -3.52 0.74 1.89", "H -0.77 2.64 1.66", "H -1.94 2.53 2.97", "H -2.47 3.15 1.40", "H -3.85 -0.21 1.46", "H -4.21 1.52 1.57", "H -3.58 0.66 2.98"], "nearest_atoms_of_the_slab": ["O 0.00 0.00 0.00", "In -1.91 0.94 -0.84", "O 2.99 0.10 0.03", "In -0.30 -2.09 -0.57", "O 1.64 -2.98 -0.10", "O -2.39 -1.21 -0.97", "O 1.46 3.25 0.42", "In -4.26 -2.15 -0.94", "O -3.64 2.13 -1.11", "In -4.06 4.29 -0.72", "In -0.04 4.39 -0.56", "In -2.14 -5.50 -0.54", "In -5.72 1.47 -0.94", "O -5.83 3.38 -0.06", "O -0.44 2.44 -1.40", "O -2.04 4.88 -1.20", "O -5.84 -0.61 -0.95", "O -3.87 -6.20 0.43", "In 1.46 1.42 -0.72", "In 1.24 -5.04 -0.46", "O -5.86 -3.22 -0.08", "O -0.70 -4.08 -1.22", "O -0.27 -6.39 0.10", "O -3.59 -4.17 -1.43", "In 3.43 -1.91 -0.47", "In 4.69 1.27 -0.55", "O -4.11 6.32 -0.04"]}}, "orbital_levels_from_the_vacuum_eV": {"about": "A thin slab's edges differ from a thick crystal's, and may be those of either face. An empty level within 1.2 eV of the vacuum is left out.", "r²SCAN+rVV10": {"clean_slab_over_the_whole_zone": {"highest_filled": -6.5, "lowest_empty": -5.09}, "free_adsorbate": {"highest_filled": -4.7}, "with_the_adsorbate_on_the_mesh": {"highest_filled": -4.75, "lowest_empty": -4.51, "shares_of_those_on_the_adsorbate": [0.99, 0.03]}}, "HSE06": {"clean_slab_over_the_whole_zone": {"highest_filled": -7.18, "lowest_empty": -4.79}, "free_adsorbate": {"highest_filled": -5.37}, "with_the_adsorbate_on_the_mesh": {"highest_filled": -5.39, "lowest_empty": -4.24, "shares_of_those_on_the_adsorbate": [0.99, 0.03]}}}, "notes_on_the_results": {"doubts": ["With the adsorbate the slab has little or no gap in r²SCAN+rVV10, so the energy may depend more than usual on the cell, the mesh and the functional."]}, "runs_below": "They are those on the slab with its adsorbate, and any that ran out of memory. The references' had like inputs, and are left out with their warnings. The first steps were stopped after six on purpose, which the DFT code can call a failure.", "run_times": ["run in the DFT code that needed more memory: 46 s on 8 vCPUs (AMD EPYC).", "relaxations with a learned potential, and not DFT (148 atoms): 42 s on one shared H100.", "search for poses with the learned potential PET-MAD-S 1.6.0 and D3 (148 atoms): 1,562 s on 16 vCPUs (Intel Xeon).", "r²SCAN+rVV10 first steps from several poses in the DFT code, 3 runs (148 atoms): 431 to 816 s each on 8 vCPUs (AMD EPYC).", "r²SCAN+rVV10 relaxation, 2 runs (148 atoms): 253 to 1,002 s each on 8 vCPUs (Intel Xeon).", "r²SCAN+rVV10 single point, 3 runs (148 atoms): 105 to 341 s each on 16 vCPUs (AMD EPYC, Intel Xeon).", "rev-vdW-DF2 and RPBE single points (148 atoms): 98 s on 8 vCPUs (AMD EPYC).", "HSE06 single point (148 atoms): 596 s on 8 vCPUs (AMD EPYC)."]}